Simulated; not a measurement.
{"formula": "KAgBe2F6", "space_group": "C2/c", "property": "refractive index and optical absorption", "method": {"name": "r²SCAN by independent particles, moved to HSE06's gap, without excitons, local fields, phonons or spin–orbit coupling", "program": "dft", "known_error": "In our tests on 54 crystals with direct gaps over 1.2 eV, it missed the refractive index measured below the gap by 3% on average, while Abbe numbers were about a quarter too high, and absorption near the edge was often only half the measured."}, "notes": ["The onsets rest on HSE06's gap, which is too narrow in such halides, and leave out excitons, which lower a real edge and so take back part of that error. In our tests on five, that gap lay from 1.5 eV under the measured edge of absorption to 0.3 above it.", "The remaining notes are on the crystal's structure and ground state.", "r²SCAN puts Cu's and Ag's filled d levels too high, so such a compound's gap is typically 1 to 2 eV too narrow, and can close."], "caution": "Some of these results are doubtful; see the notes after them.", "structure": {"cell": {"a": 10.161, "b": 10.258, "c": 4.935, "beta": 91.88}, "sites": [["K", "4e", 0, 0.1842, 0.25], ["Ag", "4e", 0, 0.5954, 0.25], ["Be", "8f", 0.2145, 0.086, 0.7581], ["F", "8f", 0.1368, 0.4042, 0.2334], ["F", "8f", 0.141, 0.2136, 0.745], ["F", "8f", 0.1649, 0.0033, 0.0093]], "relaxed_in": "r²SCAN", "starting_structure": "a calculated one from the Alexandria database"}, "values": {"refractive_index_at_long_wavelengths": 1.44, "electronic_permittivity": 2.08, "refractive_index_at_589_nm": 1.45, "refractive_index_at_589_nm_by_polarisation": {"along a": 1.44, "along b": 1.45, "along c": 1.46}, "birefringence_at_long_wavelengths": 0.016, "birefringence_at_589_nm": 0.018, "abbe_number": 89, "onset_of_direct_absorption_at_1_per_μm_eV": 5.98, "onset_above_band_gap_eV": 0.86, "onset_of_direct_absorption_at_10_per_μm_eV": 8.36, "direct_absorption_at_589_nm_per_μm": 0, "efficiency_of_an_ideal_solar_cell_0.5_μm_thick_by_direct_absorption_percent": 0.0}, "ground_state": {"method": "r²SCAN", "program": "dft", "energy_above_hull_meV_per_atom": 7, "magnetic_order": "none"}, "notes_on_the_results": {"notes": ["Every transition is moved up by 1.60 eV, which makes the least direct gap 5.31 eV, as in HSE06. The band gap in HSE06 is 5.12 eV, and without phonons nothing is absorbed between the two.", "The transition across r²SCAN's least direct gap, at Γ, is forbidden or nearly so: its Kane energy 2|p|²/m is under 0.01 eV. The first transition at that point whose mean Kane energy is 1 eV or more lies 3.01 eV higher.", "Direct absorption that is under 1 per μm, but can still matter in a thick piece, begins at the least direct gap of 5.31 eV.", "Some polarisation reaches 1 per μm at 5.59 eV, and at 7.11 eV all of them do, a spread of 1.52 eV. The first polarisation lies at 3° from a and the last along a, 3° apart. In between, the strongest absorption falls back to 0.95 per μm, at 5.87 eV.", "Up to 12 eV, the mean ε₂, smoothed by 0.1 eV, has a peak of 1.4 at 11.0 eV.", "Spin–orbit coupling, which is left out, narrows the band gap by 0.07 eV, and may move the onsets by as much."]}, "run_times": {"this_property": ["HSE06 single point with band energies (20 atoms, 24 k-points, bands at 3 k-points): 17 s on 16 vCPUs (Intel Xeon).", "r²SCAN single point with independent-particle optics (20 atoms, 64 k-points, 131 bands, k·p interpolation between the k-points): 86 s on 4 vCPUs (Intel Xeon).", "r²SCAN single point with independent-particle optics (20 atoms, 64 k-points, 1 k-point for the optics, 34 empty bands): 13 s on 4 vCPUs (AMD EPYC).", "Together these used 11 vCPU-minutes."]}}